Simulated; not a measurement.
{"formula": "AgBC4N4", "space_group": "P-43m", "property": "spin–orbit splittings at the band edges", "method": {"name": "r²SCAN with spin–orbit coupling", "program": "dft", "known_error": "In our tests on 11 semiconductors with no atom heavier than tellurium, r²SCAN's split-off energies were typically 5% under the measured ones (in Carrier and Wei, arXiv:cond-mat/0403409), while its gaps are usually too narrow, and its spin splittings have had only one test against measurement (Sakano et al., arXiv:1205.3005)."}, "notes": ["The bands, and so the gap, were made self-consistent with spin–orbit coupling, with no atom moved.", "Coordinates of k are in the reciprocal axes of the conventional cell.", "The remaining notes are on the crystal's structure and ground state.", "The gap in r²SCAN is typically 20 to 30% too narrow, by our tests."], "structure": {"cell": {"a": 5.743}, "sites": [["Ag", "1a", 0, 0, 0], ["B", "1b", 0.5, 0.5, 0.5], ["C", "4e", 0.3408, 0.3408, 0.3408], ["N", "4e", 0.2252, 0.2252, 0.2252]], "relaxed_in": "r²SCAN", "starting_structure": "a calculated one from the Materials Project"}, "values": {"r²SCAN_gap_without_the_coupling_eV": 4.62, "r²SCAN_gap_with_the_coupling_eV": 4.47, "valence_top_at": "near k = (0.48, 0.48, 0)", "conduction_bottom_at": "near k = (0.17, 0.17, 0.17)", "valence_split_off_energy_eV": 0.19, "valence_spin_splitting_meV": 2, "valence_spin_splitting_coefficient_α_eV_Å": "under 0.05", "conduction_spin_splitting_meV": 0}, "ground_state": {"method": "r²SCAN", "program": "dft", "energy_above_hull_meV_per_atom": 585, "magnetic_order": "none"}, "notes_on_the_results": {"notes": ["Without the coupling, the valence edge at M has three levels within 144 meV. With it, the second pair of levels there lies 170 meV lower than the first, and the third 268 meV lower. That fits one threefold level which the crystal field has split, with a split-off energy of 193 meV, though the levels' orbitals weren't examined. The coupling has the reverse of its sign in p orbitals, so papers often give this energy a minus sign.", "Without the coupling, the conduction edge isn't a threefold level that lies clear of the other bands, so it gets no split-off energy.", "Spins at the valence edge: the band's two branches lie 1.7 meV apart. The edge lies 0.032 Å⁻¹ from M, where time reversal makes them meet, and under 1 meV higher than the band there. Near M they have no splitting that is linear in k, or one with a coefficient under 0.05 eV Å.", "Spins at the conduction edge: the band's two branches lie within 1 meV of each other. The edge is a valley away from the k-points at which time reversal makes them meet, so it has no linear coefficient."]}, "run_times": {"this_property": ["r²SCAN+SOC single point with band energies (10 atoms, 54 k-points, with a search for the band edges over many further k-points): 31 s on 16 vCPUs (AMD EPYC)."]}}